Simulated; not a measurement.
{"formula": "Ru2PtAl3", "space_group": "P4/mmm", "property": "relaxed structure and formation energy", "method": {"name": "r²SCAN", "program": "our DFT code", "known_error": "On alloys and other crystals with few anions or none in our tests, it missed measured formation enthalpies by 0.05 eV per atom and volumes by 1.5% on average. Its competing phases and elements may have used any of our builds. Put on one zero, their energies agreed within 0.13 meV per atom in nine of ten, but about one magnetic run in fifty ended in another state."}, "notes": ["A learned potential took the relaxation's first steps, and DFT finished it. No distortion of lower symmetry was looked for, except any that an order of spins or orbitals brings, so the crystal may be unstable against one.", "The values with spin–orbit coupling rest on a further run, with no atom moved. All the others leave it out. In our tests on six compounds, our DFT code and VASP differed by 0.01 eV per atom on average in the coupling's effect on the formation energy.", "The hull is built from a list of measured and predicted phases of these elements, in the same method. Most of those were relaxed by a learned potential and then loosely by DFT, which in a few left the potential's cell as it was.", "In our tests the cohesive energies of 22 transition metals missed by 0.4 eV per atom on average, and a compound carries its elements' errors in proportion.", "The states at the Fermi level are averaged over about 0.1 eV.", "A label such as Al1 counts that element's sites, in the structure's order.", "The formation energy is relative to hcp Ru, fcc Pt and fcc Al."], "structure": {"cell": {"a": 3.02, "c": 8.907}, "sites": [["Ru", "2g", 0, 0, 0.3328], ["Pt", "1a", 0, 0, 0], ["Al", "1d", 0.5, 0.5, 0.5], ["Al", "2h", 0.5, 0.5, 0.1806]], "relaxed_in": "r²SCAN", "before_relaxation": {"source": "a calculated one from the Open Quantum Materials Database", "space_group": "P4/mmm", "cell": {"a": 3.047, "c": 8.976}, "sites": [["Ru", "2g", 0, 0, 0.3327], ["Pt", "1a", 0, 0, 0], ["Al", "1d", 0.5, 0.5, 0.5], ["Al", "2h", 0.5, 0.5, 0.1802]]}}, "values": {"formation_energy_eV_per_atom": -0.897, "energy_above_hull_meV_per_atom": 51, "cohesive_energy_eV_per_atom": 5.74, "band_gap_eV": 0.0, "states_at_fermi_level_per_eV_per_atom": 0.38, "unenhanced_sommerfeld_coefficient_mJ_per_K2_per_mol_of_atoms": 0.89, "density_g_per_cm3": 9.77, "volume_Å3_per_atom": 13.54, "magnetic_order": "none", "formation_energy_with_spin_orbit_eV_per_atom": -0.885, "band_gap_with_spin_orbit_eV": 0.0, "states_at_fermi_level_with_spin_orbit_per_eV_per_atom": 0.39, "dimensions_of_bonding": 3, "is_polar": false, "nearest_neighbours_Å": {"Ru–Al": 2.53, "Pt–Al": 2.67}, "neighbours": {"Ru": "8 Al (4 at 2.53 and 4 at 2.60 Å), 1 Pt at 2.96 Å and 5 Ru (1 at 2.98 and 4 at 3.02 Å)", "Pt": "8 Al at 2.67 Å, 2 Ru at 2.96 Å and 4 Pt at 3.02 Å", "Al1": "8 Ru at 2.60 Å and 6 Al (2 at 2.85 and 4 at 3.02 Å)", "Al2": "4 Ru at 2.53 Å, 4 Pt at 2.67 Å and 5 Al (1 at 2.85 and 4 at 3.02 Å)"}, "lowest_mixture_of_other_formulas": [{"formula": "Ru3PtAl4", "space_group": "R-3m", "share_of_atoms": 0.667, "formation_energy_eV_per_atom": -0.906, "structure_is_by_analogy": true}, {"formula": "RuPtAl2", "space_group": "P4/mmm", "share_of_atoms": 0.333, "formation_energy_eV_per_atom": -1.01, "structure_is_from": "OQMD"}], "energy_above_that_mixture_meV_per_atom": 43}, "notes_on_the_results": {"notes": ["The crystal lies 51 meV per atom above another structure of this formula, one built by analogy with a form of LiRu₂Al₃, in space group Cmmm. That structure has a formation energy of −0.948 eV per atom and 13.5 Å³ per atom, and is listed with 6 atoms in its primitive cell. On its own mesh of k-points, that structure's gap is zero in r²SCAN.", "No lower state came from starting with parallel spins."]}, "run_times": {"relaxation_and_ground_state": ["The learned potential PET-MAD, first guess at the structure, which DFT may not use (6 atoms): 12 s on 4 vCPUs (AMD EPYC).", "Our DFT code, r²SCAN single point, 5 runs (6 atoms): from 5 s (384 k-points, spin-polarised, light settings) to 11 s (1,024 k-points) on 4 vCPUs (Intel Xeon), summing to 41 s.", "Our DFT code, r²SCAN relaxation (6 atoms, 432 k-points, 5 steps): 13 s on 4 vCPUs (Intel Xeon).", "Our DFT code, r²SCAN relaxation (6 atoms, 1,024 k-points, 4 steps): 12 s on 16 vCPUs (Intel Xeon).", "Our DFT code, r²SCAN single point with band energies (6 atoms, 486 k-points, bands at 247 k-points): 10 s on 4 vCPUs (Intel Xeon).", "Our DFT code, r²SCAN single point with density of states (6 atoms, 288 k-points, 2,304-point k-mesh for the density of states): 12 s on 4 vCPUs (Intel Xeon).", "Our DFT code, r²SCAN+SOC single point with density of states (6 atoms, 288 k-points, 2,304-point k-mesh for the density of states): 22 s on 16 vCPUs (Intel Xeon).", "Together these used 15 vCPU-minutes."]}}